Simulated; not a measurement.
{"formula": "Re2O3(PO4)2", "space_group": "Pnma", "property": "orbital make-up of the electronic states", "method": {"name": "r²SCAN, with Löwdin's projections of the states", "program": "our DFT code", "known_error": "In our tests on 61 crystals, our DFT code and VASP agreed within 0.05 eV on a centre and 1 point on a share nine times in ten, but another choice of orbitals often changes a share by 10 to 60% of itself, and typically moves a centre by 0.1 eV, or by 0.3 for an early metal's d and 0.7 for a metal's p."}, "notes": ["Our DFT code projects the states on free atoms' orbitals, made orthogonal by Löwdin's method, and our own script averages over energy, so counts and shares are approximate.", "A shell's centre is the mean energy of the middle 80% of its filled states, over all its element's atoms, and its marks are the means around their 10% and 90% points. Its count includes its share of the bonds, so a formally empty shell has one too.", "What a shell has below the lowest energy that is counted, as in the 2s bands of N, O and F, is left out, so its count can be short.", "Energies are from the valence-band top, and states are counted down to −12 eV. A shell may have gaps between its marks, so its centre is a mean and needn't be a level. Weight in a distant band can pull a mark far out, and the centre too.", "The shares of the highest filled and the lowest empty state are means over any states that are degenerate with them. Those within 0.3 eV can differ, since a flatter band nearby can outweigh that state.", "The rest of the states lies in shells that aren't named, such as most elements' outer s, or in no orbital, as between the atoms. Most metals' empty p shells aren't projected on, so their neighbours' counts and shares take in part of that weight.", "These states are calculated without spin–orbit coupling, which would split Re 5d.", "The remaining notes are on the crystal's structure and ground state.", "r²SCAN can choose the wrong magnetic order, or give one to a crystal that really has none."], "caution": "The crystal's structure or ground state is in some doubt; see the notes after the results.", "structure": {"cell": {"a": 15.472, "b": 6.327, "c": 7.891}, "sites": [["Re", "4c", 0.0317, 0.25, 0.2428], ["Re", "4c", 0.2142, 0.25, 0.9529], ["P", "4c", 0.2389, 0.25, 0.3796], ["P", "4c", 0.4325, 0.25, 0.8626], ["O", "4c", 0.1117, 0.25, 0.0703], ["O", "4c", 0.1401, 0.25, 0.3926], ["O", "4c", 0.1683, 0.25, 0.7612], ["O", "4c", 0.2677, 0.25, 0.1946], ["O", "4c", 0.334, 0.25, 0.871], ["O", "4c", 0.4452, 0.25, 0.384], ["O", "4c", 0.468, 0.25, 0.0423], ["O", "8d", 0.0359, 0.5597, 0.2618], ["O", "8d", 0.2233, 0.5588, 0.9746]], "relaxed_in": "r²SCAN", "starting_structure": "a calculated one from the Materials Project"}, "values": {"filled_shells": {"Re 5d": {"electrons_per_atom": 4.1, "centre_eV": -6.3, "lower_mark_eV": -9.7, "upper_mark_eV": -0.9}, "P 3p": {"electrons_per_atom": 1.0, "centre_eV": -7.49, "lower_mark_eV": -9.5, "upper_mark_eV": -4.3}, "O 2p": {"electrons_per_atom": 4.9, "centre_eV": -5.26, "lower_mark_eV": -9.1, "upper_mark_eV": -2.8}}, "shares_within_0.3_eV_of_the_valence_band_top_percent": {"Re 5d": 60, "O 2p": 36, "P 3p": 1, "the rest": 2}, "shares_within_0.3_eV_of_the_conduction_band_bottom_percent": {"Re 5d": 57, "O 2p": 38, "P 3p": 2, "the rest": 3}, "shares_of_the_highest_filled_state_percent": {"Re 5d": 59, "O 2p": 38, "P 3p": 1, "the rest": 2}, "shares_of_the_lowest_empty_state_percent": {"Re 5d": 59, "O 2p": 34, "P 3p": 3, "the rest": 4}}, "ground_state": {"method": "r²SCAN", "program": "our DFT code", "energy_above_hull_meV_per_atom": 0, "magnetic_order": "ferrimagnetic", "kind_of_order_is_decided_in_this_method": false}, "notes_on_the_results": {"notes": ["The remaining notes are on the crystal's structure and ground state.", "The magnetic order is undecided, since the lowest states are too close to rank with confidence.", "Where a spin is spread over several atoms, as here, the gap in r²SCAN was typically about half of HSE06's in our tests."]}, "run_times": {"this_property": ["Our DFT code, r²SCAN single point with density of states (60 atoms, 60 k-points, 252-point k-mesh for the density of states, spin-polarised): 7.4 min on 16 vCPUs (AMD EPYC)."]}}